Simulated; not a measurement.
{"formula": "Y2Ni2SiC", "space_group": "Immm", "property": "electric field gradients and quadrupole couplings", "method": {"name": "r²SCAN", "program": "our DFT code", "known_error": "In our tests on 74 crystals, 83 quadrupole couplings of various elements lay typically 10% from the measured ones, and within 25% four times in five, though small ones can be far off."}, "notes": ["The gradients are for atoms at rest. Vzz is the tensor's principal value of largest size. A coupling is the size of eQVzz/h, for the isotope's tabulated quadrupole moment Q (Stone, IAEA, INDC(NDS)-0833, 2021).", "The gradient at Ni is less sure than the known error says. In our repeats of gradients over 0.3 × 10²¹ V/m² that passed our other checks, our DFT code's and VASP's sizes differed by over a quarter at 17 of 48 sites of Ni and 12 of 44 of Ir, against 4% of all others."], "caution": "Some of these results are doubtful; see the notes after them.", "structure": {"cell": {"a": 3.818, "b": 6.094, "c": 8.55}, "sites": [["Y", "4i", 0, 0, 0.3065], ["Ni", "4g", 0, 0.2063, 0], ["Si", "2b", 0, 0.5, 0.5], ["C", "2d", 0.5, 0, 0.5]], "relaxed_in": "r²SCAN", "starting_structure": "a calculated one, made by putting other elements into a structure from the Materials Project or the Crystallography Open Database and relaxing it with the learned potential PET-OMat"}, "values": {"sites": {"Y": {"Vzz_1e21_V_per_m2": 10.4, "asymmetry": 0.32}, "Ni": {"Vzz_1e21_V_per_m2": -1.35, "asymmetry": 0.49, "Vzz_axis": "along b (towards a neighbouring C)", "isotope": "61Ni", "quadrupole_coupling_size_MHz": 5.28, "highest_NQR_line_MHz": 2.74}, "Si": {"Vzz_1e21_V_per_m2": -3.67, "asymmetry": 0.04}, "C": {"Vzz_1e21_V_per_m2": -1.3, "asymmetry": 0.95}}}, "ground_state": {"method": "r²SCAN", "program": "our DFT code", "energy_above_hull_meV_per_atom": 51, "magnetic_order": "none"}, "notes_on_the_results": {"notes": ["By Löwdin's projections, Ni's d orbitals hold 8.79 electrons, and dxy + dx²−y² − (dxz + dyz)/2 − dz² is +0.30, with z along the axis of Vzz. These counts move charge from anions to cations, so they compare only between sites with like neighbours, and to about 0.03 electron. A positive imbalance makes Vzz more positive, but uneven p orbitals, which aren't counted, often outweigh it.", "At Y, Si and C, a coarser mesh of k-points may change the gradient by up to a quarter, or by 0.04 × 10²¹ V/m² where it is small.", "Where the asymmetry is near 1, Vzz's sign and axis say little."]}, "run_times": {"this_property": ["Our DFT code, r²SCAN single point with electric field gradients, 2 runs (6 atoms): 11 s (2,304 k-points) and 21 s (4,608 k-points) on 16 vCPUs (AMD EPYC).", "Our DFT code, r²SCAN single point (6 atoms, 864 k-points): 11 s on 4 vCPUs (AMD EPYC).", "Together these used 9.3 vCPU-minutes."]}}